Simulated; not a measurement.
{"formula": "Hf3NiAl3Si2", "space_group": "P-62m", "property": "relaxed structure and formation energy", "method": {"name": "r²SCAN", "program": "dft", "known_error": "On alloys and other crystals with few anions or none in our tests, it missed measured formation enthalpies by 0.05 eV per atom and volumes by 1.5% on average. Its competing phases and elements may have used any of our builds. Put on one zero, their energies agreed within 0.13 meV per atom in nine of ten, but about one magnetic run in fifty ended in another state."}, "notes": ["A learned potential took the relaxation's first steps, and DFT finished it. No distortion of lower symmetry was looked for, except any that an order of spins or orbitals brings, so the crystal may be unstable against one.", "The values with spin–orbit coupling rest on a further run, with no atom moved. All the others leave it out.", "The hull is built from a list of measured and predicted phases of these elements, in the same method. Most of those were relaxed by a learned potential and then loosely by DFT, which in a few left the potential's cell as it was.", "In our tests the cohesive energies of 22 transition metals missed by 0.4 eV per atom on average, and a compound carries its elements' errors in proportion.", "The states at the Fermi level are averaged over about 0.1 eV.", "Our list of phases has no other structure of this formula, so none was compared."], "values": {"formation_energy_eV_per_atom": -0.666, "energy_above_hull_meV_per_atom": 50, "cohesive_energy_eV_per_atom": 5.54, "band_gap_eV": 0.0, "states_at_fermi_level_per_eV_per_atom": 0.5, "unenhanced_sommerfeld_coefficient_mJ_per_K2_per_mol_of_atoms": 1.17, "density_g_per_cm3": 8.46, "volume_Å3_per_atom": 15.95, "magnetic_order": "none", "formation_energy_with_spin_orbit_eV_per_atom": -0.669, "band_gap_with_spin_orbit_eV": 0.0, "states_at_fermi_level_with_spin_orbit_per_eV_per_atom": 0.51, "dimensions_of_bonding": 3, "is_polar": false, "nearest_neighbours_Å": {"Ni–Al": 2.47, "Al–Si": 2.57, "Hf–Ni": 2.63}, "neighbours": {"Hf": "1 Ni at 2.63 Å, 4 Si at 2.77 Å, 6 Al (4 at 2.97 and 2 at 3.05 Å) and 4 Hf at 3.52 Å", "Ni": "6 Al at 2.47 Å and 3 Hf at 2.63 Å", "Al": "2 Ni at 2.47 Å, 2 Si at 2.57 Å, 2 Al at 2.76 Å and 6 Hf (4 at 2.97 and 2 at 3.05 Å)", "Si": "3 Al at 2.57 Å and 6 Hf at 2.77 Å"}, "shortest_distances_of_other_pairs_Å": {"Ni–Ni": 3.77, "Si–Si": 3.77}, "lowest_mixture_of_other_formulas": [{"formula": "HfSi", "space_group": "Pnma", "share_of_atoms": 0.444, "formation_energy_eV_per_atom": -0.857, "structure_is_from": "the Materials Project"}, {"formula": "Hf6Ni7Al16", "space_group": "Fm-3m", "share_of_atoms": 0.248, "formation_energy_eV_per_atom": -0.652, "structure_is_by_analogy": true}, {"formula": "HfAl2", "space_group": "P6_3/mmc", "share_of_atoms": 0.179, "formation_energy_eV_per_atom": -0.512, "structure_is_from": "the Materials Project"}, {"formula": "Ni2Al3", "space_group": "P-3m1", "share_of_atoms": 0.128, "formation_energy_eV_per_atom": -0.64, "structure_is_from": "the Materials Project"}], "energy_above_that_mixture_meV_per_atom": 50}, "structure": {"cell": {"a": 6.628, "c": 3.773}, "sites": [["Hf", "3f", 0.3974, 0, 0], ["Ni", "1a", 0, 0, 0], ["Al", "3g", 0.76, 0, 0.5], ["Si", "2d", "1/3", "2/3", 0.5]], "relaxed_in": "r²SCAN", "before_relaxation": {"source": "a calculated one from the Alexandria database", "space_group": "P-62m", "cell": {"a": 6.668, "c": 3.789}, "sites": [["Hf", "3f", 0.3982, 0, 0], ["Ni", "1a", 0, 0, 0], ["Al", "3g", 0.7592, 0, 0.5], ["Si", "2d", "1/3", "2/3", 0.5]]}}, "notes_on_the_results": {"notes": ["The formation energy is relative to hcp Hf, ferromagnetic fcc Ni, fcc Al and diamond Si.", "No lower state came from starting with parallel or opposed spins."]}, "run_times": {"relaxation_and_ground_state": ["The learned potential PET-OMat, first guess at the structure, which DFT may not use (9 atoms): 11 s on 4 vCPUs (AMD EPYC).", "r²SCAN single point, 8 runs: from 12 s (9 atoms, 360 k-points, light settings) to 41 s (18 atoms, 135 k-points, spin-polarised, light settings) on 4 vCPUs (AMD EPYC), summing to 2.8 min.", "r²SCAN single point, 2 runs (18 atoms, 180 k-points, spin-polarised, light settings): 25 s each on 16 vCPUs (AMD EPYC).", "r²SCAN relaxation (9 atoms, 360 k-points, 5 steps): 23 s on 4 vCPUs (AMD EPYC).", "r²SCAN single point with band energies (9 atoms, 396 k-points, bands at 144 k-points): 35 s on 4 vCPUs (AMD EPYC).", "r²SCAN single point with density of states (9 atoms, 200 k-points, 1,600-point k-mesh for the density of states): 24 s on 4 vCPUs (AMD EPYC).", "r²SCAN+SOC single point with density of states (9 atoms, 200 k-points, 1,600-point k-mesh for the density of states): 26 s on 16 vCPUs (AMD EPYC).", "Together these used 38 vCPU-minutes."]}}